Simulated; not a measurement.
{"formula": "RuO(PO4)", "space_group": "C2/c", "property": "altermagnetism and spin splitting", "method": {"name": "r²SCAN", "program": "dft", "known_error": "Its classing of a given order agreed with a second analysis for all 137 antiferromagnets in our tests, so it is as sure as the calculated order and structure."}, "notes": ["The remaining notes are on the crystal's structure and ground state.", "r²SCAN can choose the wrong magnetic order, or give one to a crystal that really has none."], "caution": "The crystal's structure or ground state is in some doubt; see the notes after the results.", "structure": {"cell": {"a": 7.287, "b": 7.187, "c": 7.175, "beta": 119.74}, "sites": [["Ru", "4a", 0, 0, 0], ["P", "4e", 0, 0.3809, 0.25], ["O", "4e", 0, 0.9371, 0.25], ["O", "8f", -0.0084, 0.2623, 0.0668], ["O", "8f", 0.1903, 0.5114, 0.3423]], "relaxed_in": "r²SCAN", "starting_structure": "a calculated one from the Alexandria database"}, "values": {"is_altermagnet": false, "largest_spin_moment_within_a_sphere_μB": 1.2, "best_other_order_less_best_altermagnet_meV_per_magnetic_atom": -14}, "ground_state": {"method": "r²SCAN", "program": "dft", "energy_above_hull_meV_per_atom": 7, "magnetic_order": "antiferromagnetic"}, "notes_on_the_results": {"notes": ["In the calculated order, spins are opposed in all of the Ru–Ru pairs at 3.59 Å and in half at 5.11 Å. The real crystal's pattern can be another.", "It isn't an altermagnet, since a translation takes one spin's atoms to the other's, which makes the two spins' bands the same at every k-point. Of the orders that were searched, the best altermagnet lies 14 meV per Ru higher. That compares the best order of each sort on the structure and k-points of the search's rougher runs, and so leaves out what each gains by relaxing. The two oppose about the same shares of the near pairs of spins, so a list of orders by those shares may show them as one.", "The remaining notes are on the crystal's structure and ground state.", "The crystal lies 7 meV per atom above another structure of this formula, one from our own calculations in space group C2/c too but with its atoms arranged differently.", "Without a U, the gap in r²SCAN of a compound with moments on an open d shell can be several times too narrow.", "The ground state leaves out spin–orbit coupling, which is strong on Ru, and can change or remove the moments, and with them the order and any gap."]}}